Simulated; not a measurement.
{"material": "amorphous SiO₂/largely crystalline HfO₂ with an oxide layer of 75% Al and 25% Ag", "family": "dipole layers between amorphous silica and largely crystalline hafnia", "design": {"dopant": "Al", "codopant": "Ag", "share": 25}, "added_cations_1e14_per_cm2": {"Ag": 1.81, "Al": 5.44}, "method": "Learned potentials made this structure. NEP89 quenched the two films, and PET-MAD relaxed them, and then, with every mass set to 25 u, melted the middle of the stack at 5000 K, held it at 3200 K for 4.5 ps, cooled it to 1400 K in 9 ps and then to 100 K, and relaxed it. r²SCAN at 500 eV (PAW, Γ point, dipole correction) then relaxed it for up to 12 steps, towards 0.12 eV/Å. Atoms tagged 0 stayed where the potentials put them, and those tagged 2 moved as one body. The undoped stacks' and crystalline oxides' values were calculated beforehand in the DFT code, with the same PAW files. A threshold shift is the vacuum step of a blank, which is the same stack with a layer of HfO₂, less this stack's.", "check_against_measurements": "This method missed its check: for six elements, differences between mean shifts were 0.32 V off, where 0.25 was allowed and predicting no change gives 0.44. That supports a large change's direction, and not its size. The other quantities are unchecked. No measured shift was compared for Ag. Measured with Al alone, in other stacks: +40 mV for each 10¹⁴/cm² (Suarez-Segovia et al., IEEE Electron Device Letters), and +0.12 V for 0.56 nm of its oxide (Zheng et al., IEEE Transactions on Electron Devices, 2022).", "limits": "There is no silicon channel, gate metal or fixed charge, and the layer was put at the interface by hand. The potentials have no explicit long-range electrostatics. PET-MAD's energies favour large dipoles more than r²SCAN's do, so it probably exaggerates differences between layers. The slab's free faces can set its gap. The melt's height is fixed by an assumed volume for each oxide, which the added thickness mostly repeats.", "note": "This is one small glass. Its step scatters from glass to glass by 0.6 to 1.2 V, depending on the layer, so only the mean of many is a prediction. A state's shares are as the DFT code divides it among the atoms, and another division would give other shares.", "zero_of_the_shifts": "The blank only adds HfO₂ to HfO₂, which should shift nothing, yet its vacuum step lies 0.26 ± 0.05 V from that of the stack with no layer, for an unknown cause. So the zero of these shifts is unsure by about that much, and those from the blank were mostly more negative than the measured ones.", "threshold_shift_of_all_cells_V": {"mean": -0.353, "standard_error": 0.078, "cells": 125, "mean_from_the_stack_with_no_layer": -0.095}, "r2SCAN": {"vacuum_step_hafnia_less_silica_eV": -0.547, "slab_gap_eV": 3.433, "highest_filled_state_shares": {"O": 0.55, "Si": 0.0, "Hf": 0.03, "Al": 0.01, "Ag": 0.4}, "lowest_empty_state_shares": {"O": 0.48, "Si": 0.03, "Hf": 0.06, "Al": 0.05, "Ag": 0.37}, "threshold_shift_V": -0.624, "largest_force_left_eV_per_angstrom": 0.111, "dopants": {"Ag": {"effective_coordination_number": 3.34, "oxygen_bond_angstrom": 2.409, "share_of_its_oxygens_on_Si": 0.17, "share_of_its_oxygens_on_Hf": 0.67}, "Al": {"effective_coordination_number": 3.88, "oxygen_bond_angstrom": 1.777, "share_of_its_oxygens_on_Si": 0.22, "share_of_its_oxygens_on_Hf": 0.61}}, "Si_O_Si_bridges": 45, "oxygens_on_one_Si": 6, "O_O_bonds": 0}, "structure_from_the_learned_potentials": {"cell_angstrom": [10.5, 10.5, 28.0], "elements": "O O O O O Si Si O O O O O O O Si O O Si O O O Si Si Si Si O O Si O O O Si O Si O O O O O O O Si O O O Si O Si O O Si Si O O Si O Si O O Si Si O O O Si O Si O O Si O Si Hf Hf Hf Hf Hf O O O O Hf O O Hf O Hf Hf Hf O O O O Hf O Hf O O O O O O O O O O O O O O O Hf Hf O Hf O Hf O O O Hf O Hf O O O O Hf O Hf O Hf Hf Hf O O O O O O O O O Hf O Al O O Ag Al O O Al O Al Al Al O O O Ag O", "tags": "111011110011111000011110100010110000011011011000010000010010110001100001212121212122212122111222111222212211211212212212111122111111212212212211111111111111111111", "positions_angstrom": [[2.444, 8.273, 10.539], [2.852, 0.181, 9.605], [2.069, 4.504, 9.804], [6.349, 4.383, 5.525], [6.945, 8.893, 9.175], [4.911, 4.789, 12.486], [2.877, 3.451, 10.663], [5.655, 5.704, 11.408], [3.03, 7.819, 5.878], [0.044, 4.913, 8.256], [10.405, 0.146, 9.884], [10.12, 4.635, 14.636], [8.458, 9.851, 11.387], [8.089, 4.871, 11.059], [2.114, 8.82, 12.075], [4.617, 9.996, 6.046], [5.6, 1.878, 5.532], [1.66, 4.864, 8.312], [2.139, 3.711, 7.28], [3.541, 4.299, 11.824], [7.636, 7.386, 11.247], [8.886, 3.436, 11.1], [2.511, 9.18, 9.177], [7.954, 4.515, 5.79], [7.008, 6.035, 10.611], [3.749, 8.804, 8.226], [10.024, 2.492, 7.211], [2.183, 3.877, 5.659], [6.298, 2.827, 9.854], [4.959, 3.397, 7.605], [0.475, 9.058, 12.031], [0.722, 2.347, 12.55], [3.728, 3.622, 5.229], [8.817, 10.15, 5.926], [9.662, 0.844, 5.194], [1.021, 2.878, 5.064], [1.15, 9.013, 8.224], [7.912, 2.265, 11.708], [6.635, 6.331, 9.059], [2.187, 6.271, 7.717], [2.062, 2.269, 11.474], [6.322, 2.228, 11.375], [5.723, 0.973, 8.004], [9.432, 8.335, 9.517], [2.87, 10.238, 12.3], [6.803, 7.678, 8.076], [1.872, 5.429, 5.25], [10.202, 9.527, 8.708], [5.679, 7.827, 6.908], [5.25, 1.051, 11.483], [5.149, 3.364, 5.977], [10.038, 2.383, 5.583], [9.385, 9.998, 7.427], [8.171, 4.303, 7.405], [5.798, 0.552, 6.422], [3.84, 2.484, 9.751], [9.48, 3.697, 8.153], [8.848, 3.365, 5.043], [10.338, 1.036, 12.352], [4.233, 8.568, 6.712], [8.076, 8.662, 10.359], [9.207, 3.048, 9.58], [7.244, 10.468, 6.042], [8.555, 5.945, 5.273], [9.135, 7.288, 5.992], [5.826, 3.339, 12.561], [5.204, 2.339, 8.765], [8.223, 7.359, 7.351], [0.26, 7.228, 6.17], [1.817, 6.752, 6.206], [8.934, 8.699, 5.191], [10.056, 10.251, 11.448], [0.929, 1.394, 22.52], [4.928, 1.245, 18.788], [3.523, 3.145, 21.436], [0.061, 8.55, 18.808], [8.772, 6.645, 21.412], [3.457, 2.723, 19.298], [2.407, 4.893, 21.14], [2.421, 3.502, 16.297], [7.652, 4.896, 21.128], [0.448, 3.38, 16.028], [4.894, 3.149, 22.909], [7.336, 10.139, 22.946], [6.188, 1.393, 22.532], [6.216, 2.444, 17.978], [3.524, 6.646, 21.433], [7.255, 3.639, 16.952], [8.77, 10.144, 21.411], [2.08, 3.142, 22.957], [8.5, 7.029, 15.255], [9.567, 6.718, 19.337], [1.019, 1.39, 16.515], [6.189, 4.894, 22.529], [10.138, 3.144, 22.887], [0.933, 4.892, 22.522], [2.579, 9.979, 15.066], [6.584, 3.991, 15.146], [0.471, 2.99, 18.352], [4.933, 1.401, 20.95], [4.934, 8.395, 20.949], [7.337, 6.645, 22.943], [2.079, 6.645, 22.949], [9.195, 10.08, 14.884], [7.653, 8.394, 21.125], [10.181, 1.398, 20.931], [5.742, 9.933, 18.459], [8.671, 3.016, 19.302], [10.181, 8.398, 20.932], [3.6, 1.152, 17.183], [0.45, 7.658, 15.438], [6.19, 8.392, 22.527], [5.836, 5.882, 18.911], [7.337, 3.146, 22.945], [0.932, 8.396, 22.52], [5.28, 4.952, 17.275], [3.522, 10.148, 21.432], [4.893, 10.148, 22.904], [8.647, 10.018, 19.377], [2.078, 10.145, 22.953], [2.492, 7.988, 15.239], [7.778, 5.108, 18.157], [2.701, 1.357, 15.355], [6.908, 1.298, 14.618], [10.14, 6.646, 22.887], [4.893, 6.646, 22.909], [0.532, 0.126, 18.758], [3.938, 8.551, 18.356], [3.32, 10.338, 19.321], [4.001, 4.608, 15.707], [1.246, 2.457, 14.062], [9.722, 4.795, 18.834], [8.77, 3.145, 21.412], [1.989, 1.551, 18.432], [2.405, 1.397, 21.137], [10.181, 4.893, 20.934], [9.147, 8.568, 17.377], [2.408, 8.398, 21.139], [4.931, 4.899, 20.95], [6.597, 7.587, 18.4], [10.137, 10.15, 22.886], [7.652, 1.394, 21.134], [4.022, 6.716, 19.239], [9.361, 1.286, 18.448], [10.434, 5.211, 17.028], [10.044, 6.119, 15.533], [2.519, 7.801, 13.246], [4.255, 8.213, 16.447], [7.997, 5.282, 13.679], [7.448, 9.277, 18.19], [8.954, 2.458, 16.448], [4.233, 2.62, 14.694], [5.918, 2.608, 14.292], [4.735, 5.375, 13.921], [3.511, 0.756, 11.088], [8.239, 0.817, 15.566], [9.405, 8.57, 15.61], [10.264, 3.542, 11.954], [7.949, 0.325, 17.238], [1.878, 8.26, 18.072], [6.327, 7.492, 15.832], [2.774, 6.054, 15.674]]}, "structure_after_r2SCAN": {"cell_angstrom": [10.5, 10.5, 28.0], "elements": "O O O O O Si Si O O O O O O O Si O O Si O O O Si Si Si Si O O Si O O O Si O Si O O O O O O O Si O O O Si O Si O O Si Si O O Si O Si O O Si Si O O O Si O Si O O Si O Si Hf Hf Hf Hf Hf O O O O Hf O O Hf O Hf Hf Hf O O O O Hf O Hf O O O O O O O O O O O O O O O Hf Hf O Hf O Hf O O O Hf O Hf O O O O Hf O Hf O Hf Hf Hf O O O O O O O O O Hf O Al O O Ag Al O O Al O Al Al Al O O O Ag O", "tags": "111011110011111000011110100010110000011011011000010000010010110001100001212121212122212122111222111222212211211212212212111122111111212212212211111111111111111111", "positions_angstrom": [[2.418, 8.292, 10.551], [2.848, 0.187, 9.588], [2.07, 4.535, 9.801], [6.349, 4.383, 5.525], [6.945, 8.909, 9.149], [4.869, 4.85, 12.469], [2.848, 3.455, 10.65], [5.617, 5.758, 11.388], [3.03, 7.819, 5.878], [0.044, 4.913, 8.256], [10.389, 0.167, 9.86], [10.018, 4.756, 14.607], [8.421, 9.891, 11.348], [8.045, 4.884, 11.009], [2.044, 8.853, 12.082], [4.617, 9.996, 6.046], [5.6, 1.878, 5.532], [1.66, 4.864, 8.312], [2.139, 3.711, 7.28], [3.538, 4.29, 11.794], [7.62, 7.405, 11.223], [8.838, 3.458, 11.081], [2.507, 9.181, 9.182], [7.954, 4.515, 5.79], [6.979, 6.058, 10.6], [3.749, 8.804, 8.226], [10.024, 2.492, 7.211], [2.183, 3.877, 5.659], [6.245, 2.839, 9.872], [4.959, 3.397, 7.605], [0.406, 9.079, 11.999], [0.669, 2.396, 12.524], [3.728, 3.622, 5.229], [8.817, 10.15, 5.926], [9.662, 0.844, 5.194], [1.021, 2.878, 5.064], [1.15, 9.013, 8.224], [7.87, 2.295, 11.704], [6.6, 6.345, 9.046], [2.187, 6.271, 7.717], [2.008, 2.296, 11.452], [6.275, 2.272, 11.408], [5.723, 0.973, 8.004], [9.428, 8.341, 9.516], [2.786, 10.278, 12.269], [6.803, 7.678, 8.076], [1.872, 5.429, 5.25], [10.202, 9.527, 8.708], [5.679, 7.827, 6.908], [5.178, 1.116, 11.522], [5.149, 3.364, 5.977], [10.038, 2.383, 5.583], [9.385, 9.998, 7.427], [8.171, 4.303, 7.405], [5.798, 0.552, 6.422], [3.792, 2.481, 9.725], [9.48, 3.697, 8.153], [8.848, 3.365, 5.043], [10.299, 1.077, 12.319], [4.233, 8.568, 6.712], [8.066, 8.678, 10.344], [9.191, 3.042, 9.572], [7.244, 10.468, 6.042], [8.555, 5.945, 5.273], [9.135, 7.288, 5.992], [5.809, 3.418, 12.573], [5.177, 2.333, 8.77], [8.223, 7.359, 7.351], [0.26, 7.228, 6.17], [1.817, 6.752, 6.206], [8.934, 8.699, 5.191], [10.016, 10.289, 11.424], [0.684, 1.57, 22.506], [4.722, 1.416, 18.794], [3.278, 3.32, 21.421], [-0.144, 8.716, 18.79], [8.526, 6.82, 21.398], [3.231, 2.885, 19.283], [2.162, 5.069, 21.125], [2.272, 3.653, 16.26], [7.407, 5.071, 21.113], [0.305, 3.501, 16.024], [4.649, 3.324, 22.894], [7.091, 10.315, 22.931], [5.943, 1.569, 22.517], [6.038, 2.598, 18.005], [3.279, 6.822, 21.418], [7.101, 3.789, 17.01], [8.524, 10.32, 21.397], [1.835, 3.318, 22.942], [8.36, 7.132, 15.225], [9.404, 6.886, 19.309], [0.903, 1.525, 16.476], [5.944, 5.07, 22.514], [9.893, 3.32, 22.873], [0.688, 5.068, 22.508], [2.516, 10.1, 15.029], [6.449, 4.081, 15.186], [0.272, 3.119, 18.325], [4.688, 1.576, 20.936], [4.689, 8.57, 20.934], [7.092, 6.82, 22.929], [1.834, 6.821, 22.935], [9.052, 10.205, 14.897], [7.408, 8.57, 21.11], [9.936, 1.574, 20.916], [5.539, 10.108, 18.457], [8.46, 3.209, 19.274], [9.936, 8.574, 20.918], [3.447, 1.318, 17.183], [0.288, 7.795, 15.459], [5.945, 8.568, 22.513], [5.638, 6.045, 18.915], [7.092, 3.321, 22.931], [0.687, 8.571, 22.505], [5.131, 5.106, 17.267], [3.277, 10.323, 21.417], [4.648, 10.323, 22.889], [8.421, 10.183, 19.366], [1.833, 10.321, 22.938], [2.326, 8.126, 15.294], [7.599, 5.301, 18.167], [2.586, 1.47, 15.337], [6.805, 1.392, 14.531], [9.894, 6.821, 22.872], [4.648, 6.822, 22.894], [0.305, 0.293, 18.728], [3.774, 8.715, 18.389], [3.106, 10.511, 19.311], [3.865, 4.724, 15.688], [1.169, 2.544, 14.028], [9.546, 4.975, 18.815], [8.525, 3.321, 21.398], [1.793, 1.688, 18.407], [2.16, 1.573, 21.123], [9.936, 5.069, 20.92], [8.934, 8.717, 17.372], [2.163, 8.574, 21.124], [4.686, 5.075, 20.935], [6.37, 7.762, 18.397], [9.892, 10.326, 22.871], [7.407, 1.57, 21.12], [3.819, 6.864, 19.23], [9.142, 1.453, 18.469], [10.277, 5.339, 17.004], [9.909, 6.242, 15.504], [2.395, 7.872, 13.295], [4.086, 8.336, 16.498], [7.887, 5.272, 13.726], [7.234, 9.447, 18.17], [8.785, 2.585, 16.444], [4.118, 2.732, 14.673], [5.806, 2.708, 14.316], [4.64, 5.449, 13.89], [3.464, 0.784, 11.079], [8.086, 0.947, 15.563], [9.222, 8.684, 15.613], [10.21, 3.586, 11.933], [7.742, 0.477, 17.222], [1.682, 8.451, 18.038], [6.151, 7.549, 15.819], [2.686, 6.189, 15.601]]}, "run_times": ["melt and quench of 2 cells with the learned potential PET-MAD, 64 runs (162 atoms): 2,179 to 6,500 s each on 4 vCPUs (AMD EPYC, Intel Xeon).", "r²SCAN relaxation, 127 runs (162 atoms): 92 to 948 s each on 16 vCPUs (AMD EPYC, Intel Xeon).", "HSE06 single point, 4 runs (162 atoms): 328 to 1,134 s each on 16 vCPUs (AMD EPYC, Intel Xeon)."]}